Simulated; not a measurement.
{"formula": "LaRhTe", "space_group": "F-43m", "property": "lattice thermal conductivity", "of": {"temperature_K": 600}, "method": {"name": "the phonons' Boltzmann equation with three-phonon, four-phonon and isotope scattering, and wave-like tunnelling between branches, on forces from r²SCAN+rVV10", "program": "The DFT code, phono3py 4.13 and FourPhonon 1.3, with our own scripts for the force constants", "known_error": "In our tests near 300 K, some in PBEsol, crystals that were too anharmonic for this method or had imaginary modes came out at 0.3 to 4 times the measured value."}, "notes": ["The crystal is taken as perfectly ordered, and any mixing of its elements on one kind of site, as in a solid solution, would usually lower the conductivity, and greatly if their masses differ widely.", "Wavevectors q are in the reciprocal axes of the conventional cell.", "The values leave out spin–orbit coupling.", "The remaining notes are on the crystal's structure and ground state.", "Without spin–orbit coupling, a narrow gap in r²SCAN+rVV10 of a compound of Sb, Te, Hg or Tl can be too wide as well as too narrow."], "caution": "Some of these results are doubtful; see the notes after them.", "structure": {"cell": {"a": 6.71}, "sites": [["La", "4a", 0, 0, 0], ["Rh", "4c", 0.25, 0.25, 0.25], ["Te", "4b", 0.5, 0.5, 0.5]], "relaxed_in": "r²SCAN+rVV10", "starting_structure": "a calculated one from the Alexandria database"}, "values": {"conductivity_W_per_m_K": null}, "ground_state": {"method": "r²SCAN+rVV10", "program": "dft", "energy_above_hull_meV_per_atom": 40, "magnetic_order": "none"}, "notes_on_the_results": {"notes": ["The conductivity isn't settled, since at 600 K the calculated widths of its phonons are on average 19.7% of their frequencies, counting none as over 100%, and we trust this perturbation theory only up to 8%. Without four-phonon scattering, whose calculated rates are unsure once they are so high, the mean width would be 12.6%. The fitted force constants give no imaginary phonon.", "The solution itself came to 0.64 W/(m K), as a mean over directions. That and the figures below may be far off, and count as no values. In our tests, crystals that were too anharmonic mostly came out at 0.4 to 0.9 times their measured conductivities, but CuI at 4 times. The force constants were fitted to the forces in 78 randomly displaced supercells, with Born charges found by perturbation theory with r²SCAN.", "The heat capacity is 1.63 MJ/(m³ K). In displacements as large as classical thermal motion's, the cubic forces are 25% of the harmonic ones. The strongest bonds set that figure, which says little of a loosely held atom. Over all the modes, most of which carry little heat, the phonons' widths are on average 19.7% of their frequencies, and would be 12.6% without four-phonon scattering. Four-phonon collisions make 27% of the scattering of those that carry the heat.", "Half of the heat is carried by phonons below 67 cm⁻¹, and nine tenths below 142, in a spectrum that reaches 173. Half is carried by free paths of over 1.5 nm, in modes that hold 4.3% of the heat capacity. Half is carried by phonons that are faster than 1.8 km/s, and half by those that live longer than 0.87 ps. These medians follow whichever modes still carry the heat, so more scattering can raise them.", "By frequency, in steps of 20 cm⁻¹ from zero, the shares of the heat are 8, 25, 14, 9, 12, 6, 15 and 9%, with 2% above 160. By branch, counted from the lowest at each wavevector, the first 6 carry 12, 19, 29, 4, 8 and 3%, and the other 3 together 25%.", "These are the 8 modes with the largest shares of the heat on this mesh of 4,913 wavevectors, each with its number of equivalent wavevectors, its frequency, speed and lifetime, and their joint share: branch 3 at q = (1/17, 1/17, 1/17), ×8, 20 cm⁻¹, 3.9 km/s, 8.2 ps, 4.6%; branch 3 at q = (2/17, 0, 0), ×6, 27 cm⁻¹, 4.5 km/s, 7.6 ps, 3.9%; branch 2 at q = (2/17, 2/17, 0), ×12, 22 cm⁻¹, 2.6 km/s, 11 ps, 3.0%; branch 3 at q = (3/17, 1/17, 1/17), ×24, 41 cm⁻¹, 4.1 km/s, 2.1 ps, 2.8%; branch 2 at q = (1/17, 1/17, 1/17), ×8, 12 cm⁻¹, 2.4 km/s, 13 ps, 2.7%; branch 1 at q = (1/17, 1/17, 1/17), ×8, 12 cm⁻¹, 2.4 km/s, 13 ps, 2.7%; branch 2 at q = (3/17, 1/17, 1/17), ×24, 20 cm⁻¹, 2.4 km/s, 3.9 ps, 1.8%; branch 2 at q = (3/17, 3/17, 1/17), ×24, 33 cm⁻¹, 2.4 km/s, 3.6 ps, 1.4%. The modes nearest Γ also stand for the longer waves that the mesh misses, so their shares, and those of the lowest frequencies, depend on the mesh. The four-phonon rates are sampled at random, so the lifetime and share of a mode that is scattered mostly that way can be far off.", "It would be 31% higher without four-phonon scattering, the same with one isotope of each element, and 1% lower by relaxation times, which treat every collision as resisting the flow. Tunnelling between modes gives 31% of it, or 0.19 W/(m K), which is left out of the shares of the heat above. Our own correction for the longest sound waves, which phono3py's mesh samples poorly, gives 5% of the conductivity. In grains of 100 nm, whose walls scatter every phonon, it is 0.60 W/(m K), or 94% as much. That includes 0.19 W/(m K) of tunnelling, which was calculated again with the walls' scattering added to the modes' widths. Of the heat in those grains, tunnelling aside, half is carried below 75 cm⁻¹ and nine tenths below 143, and the lowest three branches carry 57%. Tunnelling isn't calculated again for the mean values without four-phonon scattering and with one isotope of each element, but is held at 0.19 W/(m K).", "By the fitted force constants, the lowest optical mode at Γ is 89 cm⁻¹, with 68% of its kinetic energy on Rh and 28% on Te; and the lowest mode of the waves that double the cell, at X, is 60 cm⁻¹, moving the atoms mostly across the wavevector, with 67% of its kinetic energy on Rh, 19% on La and 14% on Te. A mode can be low because its atoms are heavy, so these shares needn't show which atom is held most loosely.", "At 600 K its phonons are strongly damped. Heat then also shifts their frequencies, which is left out, and can change the value by a third or more.", "A separate calculation of its harmonic spectrum, by frozen waves, found no imaginary mode at its own wavevectors.", "The remaining notes are on the crystal's structure and ground state.", "Another structure of this formula, one from Alexandria in space group P-6m2, lies 18 meV per atom below the crystal."]}, "run_times": {"this_property": ["Drawing of randomly displaced supercells: 1 s on 4 vCPUs (AMD EPYC).", "r²SCAN+rVV10 single point, 42 runs: from 8 s (30 atoms, 9 k-points) to 45 s (30 atoms, 30 k-points) on 16 vCPUs, summing to 9.5 min.", "r²SCAN+rVV10 single point, 40 runs: from 16 s (18 atoms, 12 k-points) to 43 s (24 atoms, 12 k-points) on 4 vCPUs, summing to 18 min.", "r²SCAN DFPT permittivity and Born charges with their ground state (3 atoms, 7×7×7 k-mesh, further k-points of its own for the field's response): 19 s on 4 vCPUs (AMD EPYC).", "phono3py and FourPhonon, phonon Boltzmann transport with three-phonon scattering and randomly sampled four-phonon processes, after a fit of force constants to given forces (3 atoms, 4,913 three-phonon q-points): 1.9 min on 16 vCPUs (AMD EPYC).", "Together these used 4.3 vCPU-hours."]}}